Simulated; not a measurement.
{"formula": "Sn4As3", "space_group": "R-3m", "property": "relaxed structure and ground state", "method": {"name": "vdW-DF3-opt2", "program": "VASP 6.6.1", "in_general": "The crystal is relaxed with density functional theory in VASP, a plane-wave PAW code, using vdW-DF3-opt2, a nonlocal van der Waals functional, with spin. DFT starts from a learned potential's guess (PET-MAD or PET-OMat) where that lies near the starting structure, and from the starting structure too where the guess goes far. A few collinear magnetic orders are tried wherever a moment survives, and the relaxation keeps the starting symmetry unless such an order lowers it. All this is at 0 K, for perfectly ordered crystals, without zero-point energy, spin–orbit coupling or a Hubbard U. VASP gives the energies, forces and stresses, and our own optimiser moves the atoms and the cell, with the stress corrected for the finite cutoff."}, "structure": {"cell": {"a": 4.123, "c": 36.382}, "sites": [["Sn", "6c", 0, 0, 0.1355], ["Sn", "6c", 0, 0, 0.2889], ["As", "3a", 0, 0, 0], ["As", "6c", 0, 0, 0.4296]], "relaxed_in": "vdW-DF3-opt2", "starting_structure": "a calculated one from the Materials Project", "before_relaxation": {"space_group": "R-3m", "cell": {"a": 4.113, "c": 36.492}, "sites": [["Sn", "6c", 0, 0, 0.1352], ["Sn", "6c", 0, 0, 0.2891], ["As", "3a", 0, 0, 0], ["As", "6c", 0, 0, 0.43]]}}, "values": {"volume_Å3_per_atom": 25.5, "density_g_per_cm3": 6.51, "formation_energy_eV_per_atom": -0.1, "band_gap_eV": 0.0, "magnetic_order": "none"}, "measured": ["Measured at an unlisted temperature: a = 4.083 Å and c = 36.002 Å (Philosophical Magazine, Serie 7 20, 913, 1935; COD 1010003). Cells that old were often given in kX units, and so may be 0.2% too short. The relaxed volume is 3.0% larger. Only the cell is compared, since that entry's coordinates are uncertain."], "notes_on_the_results": {"notes": ["Relaxed Sn₄As₃: space group R-3m, 7 atoms in the primitive cell, 25.50 Å³ per atom, 6.51 g/cm³", "Neighbours: Sn1 has 3 As at 2.78 Å and 3 Sn at 3.29 Å. Sn2 has 6 As (3 at 2.88 and 3 at 3.04 Å) [SnAs₆ octahedron, angles 85 to 92°]. As1 has 6 Sn at 2.88 Å. As2 has 6 Sn (3 at 2.78 and 3 at 3.04 Å).", "Formation energy: −0.100 eV per atom, from white Sn (space group I4_1/amd; vdW-DF3-opt2 puts this form 13 meV per atom lower than grey Sn) and grey As (space group R-3m).", "Magnetism: no moments survive from a start with parallel spins.", "Band gap (vdW-DF3-opt2): none, so it is a metal. The density of states at the Fermi level, averaged over about 0.1 eV, is 0.36 per eV per atom."]}, "run_times": {"this_calculation": ["The learned potential PET-MAD, first guess at the structure, which DFT may not use (7 atoms): 8 s on 4 vCPUs (AMD EPYC).", "VASP, vdW-DF3-opt2 single point (7 atoms, 49 k-points, spin-polarised, light settings): 48 s on 16 vCPUs (AMD EPYC).", "The learned potential PET-OMat, finite-difference Hessian to precondition DFT's relaxation, 2 runs (7 atoms): 10 to 11 s each on 4 vCPUs (AMD EPYC).", "VASP, vdW-DF3-opt2 relaxation, 2 runs (7 atoms, 6 steps): 3.4 min (98 k-points) and 7.0 min (338 k-points) on 16 vCPUs (Intel Xeon).", "VASP, vdW-DF3-opt2 single point with band energies (7 atoms, 338 k-points, bands at 94 k-points): 2.0 min on 16 vCPUs (Intel Xeon).", "Together these used 3.6 vCPU-hours."]}}